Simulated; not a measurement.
{"formula": "CdSnAsP", "space_group": "I2_12_12_1", "property": "point defect", "of": {"defect": "As vacancy"}, "method": {"name": "r²SCAN+rVV10 supercell at one k-point, searched from several starting structures in PBEsol, corrected for its size, and set against HSE06's band edges", "program": "VASP 6.6.1, with our DFT code for the band edges and the permittivity, and pydefect 0.10.1 for the correction", "known_error": "Seven anion vacancies' levels were 0.6 eV from measured ones on average; formation energies were 0.5 eV off for Schottky and Frenkel pairs, nearly all in halides, and a like calculation of neutral oxygen vacancies was 0.8 eV off."}, "notes": ["Charges from +3 to −1 were calculated, in a supercell of 48 atoms whose images lie 11.2 Å apart. There, at one mean-value k-point, away from Γ, VASP relaxed twelve defect structures with PBEsol, and then, with r²SCAN+rVV10, the best at each charge that the defect held. A relaxation stops, often at its first step in the second functional, once it is predicted to gain under 4 meV more in the first or 8 meV in the second, and that gain is counted. One that runs out of steps may have up to 50 meV left. The size correction (after Kumagai and Oba) uses a static permittivity of 13.5 to 14.3 by axis, from our DFT code's perturbation theory with r²SCAN. That functional gives this crystal a direct gap of only 0.42 eV, so the permittivity is a rough one, from a coarse k-mesh that avoids the points of high symmetry."], "caution": "Some of these results are doubtful; see the notes after them.", "values": {"host_band_gap_eV": 0.75, "stable_charges": [0, -1], "transition_levels": [{"charges": "0/-1", "above_valence_band_eV": 0.3, "below_conduction_band_eV": 0.45, "kind": "probably a shallow acceptor"}], "formation_energy_with_fermi_level_at_valence_band_top_eV": {"0": 1.47, "-1": 1.77}, "formation_energy_with_fermi_level_in_mid_gap_eV": 1.4, "growth_for_these_energies": {"favours_the_defect": "most", "chemical_potentials_from_elements_at_0_K_eV": {"As": -0.36}, "in_equilibrium_with": ["elemental Cd", "elemental Sn", "solid CdSnP₂ from the Materials Project"]}, "opposite_growth": {"chemical_potentials_from_elements_at_0_K_eV": {"As": -0.09}, "in_equilibrium_with": ["solid CdSnAs₂ from the Materials Project", "solid SnAs from the Materials Project", "solid CdP₄ from the Materials Project"], "adds_to_formation_energy_eV": 0.27}, "unpaired_electrons": {"0": 1, "-1": 0}}, "structure": {"cell": {"a": 5.967, "b": 6.04, "c": 11.78}, "sites": [["Cd", "4c", 0, 0.25, 0.1157], ["Sn", "4c", 0, 0.25, 0.6237], ["As", "4a", 0.2479, 0, 0.25], ["P", "4b", 0.25, 0.5122, 0]], "relaxed_in": "r²SCAN+rVV10", "starting_structure": "a calculated one, made by putting other elements into a structure from the Materials Project or the Crystallography Open Database and relaxing it with the learned potential PET-OMat"}, "ground_state": {"method": "r²SCAN+rVV10", "program": "our DFT code", "energy_above_hull_meV_per_atom": 4, "magnetic_order": "none"}, "notes_on_the_results": {"notes": ["Aligned by the mean electrostatic potential, HSE06's valence-band top lies 0.19 eV below r²SCAN+rVV10's, and its conduction-band bottom 0.17 eV above r²SCAN+rVV10's, whose gap is 0.39 eV with the supercell's settings. These values leave out spin–orbit coupling, which narrows the ground state's gap by 0.04 eV. Unless it is said below, a deep level stays put while those edges move, so its depth changes by that edge's shift.", "At a charge of 0 the hole has a wide orbital made of the band's own states, so that hole's energy is counted from the valence-band top, and moves with it from r²SCAN to HSE06.", "At a charge of 0, with one unpaired electron and 55% of the atoms' spin on two Sn and two P, its 2 nearest Sn (at first 2.60 Å away) move about 0.4 Å inwards, and its 2 nearest Cd (at first 2.64 Å away) move about 0.15 Å outwards. At a charge of −1, its 2 nearest Sn (at first 2.60 Å away) move about 0.4 Å inwards, and its 2 nearest Cd (at first 2.64 Å away) move about 0.3 Å inwards.", "These energies put the crystal 4 meV per atom above its competing phases of other formulas, which is within the functional's error, so it is taken as level with them, which narrows the chemical potentials' range or fixes them.", "The following capture's numbers are only for information, and aren't settled, since a carrier has a wide orbital, which so small a cell confines. At a charge of 0 the defect can capture an electron from the conduction-band bottom, which frees 0.45 eV. The atoms then move, by 10.8 amu^½ Å in mass-weighted distance, and give 0.25 eV to phonons, so the emission peaks at 0.20 eV. Of that relaxation, 0.03 eV is the correction for the cell's size, mostly for the ions' polarisation beyond it. The motion and its forces are only those within the cell. By the forces that set off that motion, the phonons' mean energy is 16 meV, and so the Huang–Rhys factor is 16. That makes the band 0.15 eV wide at half its height in the cold, and 0.27 eV at 300 K. The two states' parabolas cross 0.04 eV up, which is the classical barrier to capture without light. Any error in HSE06's gap passes into these energies.", "These further numbers aren't settled. A state at a charge of +1 isn't counted, since a carrier is too loosely held for this method to be trusted on its energy. If it is counted, then by r²SCAN+rVV10's own states, at +1, 0 and −1, (+1/0) lies 0.12 eV above the valence-band top. A carrier in a wide orbital is counted from its band edge there, and moves with it from r²SCAN to HSE06. The energy of so spread a hole depends on the cell. At its one k-point, the perfect crystal's highest filled level lies 0.14 eV below the valence-band top.", "The level (0/−1) is probably shallow, since nearly all of its depth is the correction for the cell's size.", "Another form of this crystal is 2 meV per atom lower, so this one may be unstable to a distortion that this supercell can't hold.", "The remaining notes are on the crystal's structure and ground state.", "In r²SCAN+rVV10, a gap as narrow as this crystal's is often half the real one, or less."]}, "run_times": {"this_property": ["Our DFT code, r²SCAN single point, 2 runs (8 atoms): 11 s (48 k-points) and 15 s (200 k-points) on 4 vCPUs (AMD EPYC).", "Our DFT code, r²SCAN single point with band energies (8 atoms, 135 k-points, bands at 115 k-points): 12 s on 16 vCPUs (AMD EPYC).", "Our DFT code, r²SCAN single point with band energies, 2 runs (8 atoms, bands at 4 k-points): 9 s (5×5×5 k-mesh) and 16 s (135 k-points) on 4 vCPUs (AMD EPYC).", "Our DFT code, HSE06 single point (8 atoms, 75 k-points): 52 s on 16 vCPUs (AMD EPYC).", "Our DFT code, r²SCAN DFPT permittivity and Born charges with their ground state (8 atoms, 48 k-points): 4.8 min on 4 vCPUs (AMD EPYC).", "Our DFT code, r²SCAN DFPT Γ-point phonons with their ground state (8 atoms, 48 k-points): 12 min on 16 vCPUs (AMD EPYC).", "pydefect, finite-size charge corrections, 13 runs: 2 s each on 4 vCPUs (AMD EPYC), summing to 26 s.", "Its runs, timed or not, include those on the perfect crystal, and any on an element, but not those behind its hull of competing phases."]}}